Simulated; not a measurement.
{"formula": "Cs2LiVS4", "space_group": "Fddd", "property": "spin–orbit splittings at the band edges", "method": {"name": "r²SCAN with spin–orbit coupling", "program": "dft", "known_error": "In our tests on 11 semiconductors with no atom heavier than tellurium, r²SCAN's split-off energies were typically 5% under the measured ones (in Carrier and Wei, arXiv:cond-mat/0403409), while its gaps are usually too narrow, and its spin splittings have had only one test against measurement (Sakano et al., arXiv:1205.3005)."}, "notes": ["The bands, and so the gap, were made self-consistent with spin–orbit coupling, with no atom moved.", "The crystal has an inversion, which with time reversal keeps every level twofold, so no band's spins are split.", "The remaining notes are on the crystal's structure and ground state.", "The gap in r²SCAN+rVV10 is typically 20 to 30% too narrow, by our tests."], "structure": {"origin_choice": 2, "cell": {"a": 5.831, "b": 13.601, "c": 24.207}, "sites": [["Cs", "16g", 0.125, 0.125, 0.4475], ["Li", "8a", 0.125, 0.125, 0.125], ["V", "8b", 0.125, 0.125, 0.625], ["S", "32h", 0.0921, 0.2847, 0.9257]], "relaxed_in": "r²SCAN+rVV10", "starting_structure": "a measured one from the Crystallography Open Database"}, "values": {"r²SCAN_gap_without_the_coupling_eV": 1.85, "r²SCAN_gap_with_the_coupling_eV": 1.85, "valence_top_at": "Γ", "conduction_bottom_at": "Γ", "valence_spin_splitting_meV": 0, "valence_spin_splitting_coefficient_α_eV_Å": 0, "conduction_spin_splitting_meV": 0, "conduction_spin_splitting_coefficient_α_eV_Å": 0}, "ground_state": {"method": "r²SCAN+rVV10", "program": "dft", "energy_above_hull_meV_per_atom": 0, "magnetic_order": "none"}, "notes_on_the_results": {"notes": ["Without the coupling, neither edge is a threefold level that lies clear of the other bands, so no split-off energy is given."]}, "run_times": {"this_property": ["r²SCAN single point, 2 runs (16 atoms): 14 s (20 k-points) and 22 s (80 k-points) on 4 vCPUs (AMD EPYC).", "r²SCAN single point with band energies (16 atoms, 20 k-points, bands at 63 k-points): 10 s on 16 vCPUs (AMD EPYC).", "r²SCAN single point with band energies (16 atoms, 20 k-points, bands at 5 k-points): 14 s on 4 vCPUs (AMD EPYC).", "r²SCAN+SOC single point with band energies (16 atoms, 20 k-points, with a search for the band edges over many further k-points): 23 s on 16 vCPUs (AMD EPYC).", "Together these used 12 vCPU-minutes."]}}